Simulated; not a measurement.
{"property": "adsorption energy", "adsorbate": "COS", "adsorbate_name": "carbonyl sulfide", "adsorbate_formula": "COS", "surface": "bare W(110)", "series": ["Adsorption of COS on the close-packed faces of bare metals, changing the metal", "Adsorption of COS on the metals, nitrides and oxides that meet in selective deposition, changing the surface"], "definition": "The energy of the slab with one adsorbate, less those of the relaxed clean slab and the free adsorbate, so that a negative one means binding. It has no zero-point, thermal or spin–orbit term.", "method": "Plane-wave PAW DFT, with a dipole correction and Gaussian smearing of 0.2 eV, extrapolated to none. r²SCAN+rVV10 relaxed the slabs at a cutoff of 570 eV with a Γ-centred 3×3 mesh. rev-vdW-DF2 and vdW-DF2 each relaxed the lowest structure and its references again, with no search of its own (so a looser form may be lower in it) and with the slab scaled to its own lattice, at 510 eV (570 for vdW-DF2). The free adsorbate is in a box, at Γ with 0.01 eV of smearing. The DFT code's cutoffs are the middle of a smooth edge, and its single points have its search for lower electronic states. The slab's runs have no spin.", "slab": "The slab was cut from the bulk crystal, with 4 atomic layers. The lowest 2 are held at the bulk's places. Its cell has 64 W, and one adsorbate on one side, which is 0.88 per nm².", "search": "The learned potential PET-MAD with D3 and another learned potential proposed poses from 208 starts and 24 further moves. DFT took a few steps in 13 trials, and went on to relax 6. The search was for the whole molecule, and didn't look for its reactions, whose products may lie much lower. Starts were put in contact, so a barrier may lie between the gas and a structure here.", "known_errors": "Against 16 measured energies of NH₃ and small organic molecules on Cu, Ag, Au and Pt, r²SCAN+rVV10 failed our check. It missed them by 0.22 eV on average (31% of their mean), always binding too strongly, and changes between like cases by 0.22 eV (42%). The other methods' errors in the energies were 11% in rev-vdW-DF2, 34% in vdW-DF2 and 55% in RPBE (4 cases). Against the RPA on its own structures, on Cu, Ru, Mo and TiN, r²SCAN+rVV10 bound molecules more strongly by 0.42 eV on average (44%, in 38 cases), and atoms and radicals by 0.45 eV (12%, in 17). rev-vdW-DF2 did so by 21% and 13%. In 70 random cases, two searches that were at least as thorough as this one differed by over 0.05 eV in five (by up to 1.2 eV, or about 50%), and in a sixth only one of them found a minimum with the molecule whole. So a lower structure is missed in a few per cent or more. In 25 cases, 1.3 to 2 times the area moved the energy by 0.02 eV on average (1%), and 0.19 at most. On ten metallic faces two more held layers moved CO's and O's energies by 0.06 eV on average (2%), and by 0.13 at most.", "adsorption_energy_eV": {"r²SCAN+rVV10": -3.15, "rev-vdW-DF2": -2.84, "vdW-DF2": -1.75}, "agreement": "The 3 functionals agree on the sign. They span 1.40 eV, or 44% of r²SCAN+rVV10's value.", "lower_product_from_another_start": {"about": "So in r²SCAN+rVV10 the whole adsorbate is at best metastable. The barrier to this wasn't calculated and may be high, and other products may lie lower.", "binding": "It is split into CO (bonded to the surface's W) and S (bonded to the surface's W). Within the adsorbate 1 S–C bond opened.", "energy_from_the_same_zero_eV": {"r²SCAN+rVV10": -5.11, "rev-vdW-DF2": -4.55, "vdW-DF2": -3.77}}, "log10_of_the_desorption_rate_per_s": {"about": "Only an estimate, which takes the binding energy for the barrier. Its prefactor of 1e16 per second is assumed, and could be off by two or three powers of ten. Each 0.1 eV of error in the energy is about another, and r²SCAN+rVV10 mostly binds too strongly, so the true rate is probably higher, and may lie outside the range. A reaction may come first.", "150 °C": {"r²SCAN+rVV10": -22, "range_over_the_functionals": [-22, -5]}, "300 °C": {"r²SCAN+rVV10": -12, "range_over_the_functionals": [-12, 1]}}, "in_r²SCAN+rVV10": {"geometry": {"about": "A bond here is a distance within 0.4 Å of the sum of two covalent radii, or 0.3 Å with H.", "binding": "Its C is bonded to 2 W of the surface; its S is bonded to 2 W of the surface; its O is bonded to 2 W of the surface.", "bonds_to_the_surface": {"adsorbate C (which had bonds to 1 O and 1 S) to surface W": {"ang": [2.1, 2.23], "bond_index_ICOBI": [0.73, 0.4]}, "adsorbate S (which had bonds to 1 C) to surface W": {"ang": [2.44, 2.51], "bond_index_ICOBI": [0.54, 0.41]}, "adsorbate O (which had bonds to 1 C) to surface W": {"ang": [2.1, 2.28], "bond_index_ICOBI": [0.43, 0.28]}}, "height_of_its_lowest_C_over_the_outermost_W_ang": 1.54, "its_most_changed_bonds_free_and_adsorbed_ang": {"S–C": [[1.557, 1.833]], "C–O": [[1.158, 1.372]]}, "angles_free_and_adsorbed_deg": {"at its bonded C": [[180.0], [109.3]]}, "largest_move_in_the_slab_but_for_H_ang": {"W": 0.13}, "shortest_distance_to_its_periodic_images_ang": 8.84}, "parts_of_the_energy_eV": {"straining_the_slab": 0.32, "straining_the_adsorbate": 4.94, "joining_the_two_in_those_shapes": -8.41}, "rVV10's_term_within_the_whole_eV": -0.39, "bader_charges_e": {"net_on_the_adsorbate's_atoms": -1.6, "at_its_closest_bonds_before_and_after": {"adsorbate S (which had bonds to 1 C)": [0.56, -0.42], "adsorbate C (which had bonds to 1 O and 1 S)": [0.57, -0.05], "adsorbate O (which had bonds to 1 C)": [-1.13, -1.13], "surface W": [-0.06, 0.28]}}, "dipole_of_the_free_adsorbate_debye": 0.8, "work_function_clean_and_covered_eV": [4.99, 5.0], "d_band_centre_of_the_clean_site_from_the_fermi_level_eV": {"W": 0.0}, "vibrations": {"about": "Harmonic and unscaled. The slab is fixed but for atoms bonded to the adsorbate (unless 6.5 or more times as heavy as their partner), so some modes are partly the slab's. The zero-point change is with all of it fixed. The adsorbed list has only modes with over 12% of their kinetic energy on the adsorbate. Modes against the surface are rough, and those under 100 cm⁻¹ aren't listed.", "free_per_cm": [2116, 891, 528, 527], "adsorbed_per_cm": [996, 648, 522, 467, 368, 290, 257, 216, 145, 122], "change_of_zero_point_energy_on_adsorption_eV": -0.01}, "other_relaxed_structures": [{"binding": "Its C is bonded to 2 W of the surface; its S is bonded to 1 W of the surface; its O is bonded to 2 W of the surface.", "closest_bonds": ["adsorbate C (which had bonds to 1 O and 1 S) to surface W, 2.08 Å", "adsorbate S (which had bonds to 1 C) to surface W, 2.39 Å"], "energy_from_the_same_zero_eV": -2.79}], "structure": {"about": "In Å, from the slab's nearest atom, with z along the outward normal.", "cell_ang": [[10.951, 0.0, 0.0], [-3.65, 10.325, 0.0], [0.0, 0.0, 24.0]], "adsorbate": ["O -0.25 -2.57 1.69", "C -0.72 -1.30 1.49", "S -2.47 -1.20 2.02"], "nearest_atoms_of_the_slab": ["W 0.00 0.00 0.00", "W 1.00 -2.65 0.01", "W -1.81 -2.60 0.03", "W -2.82 0.08 -0.02", "W -4.56 -2.59 -0.06", "W -0.92 -5.20 -0.09", "W -0.91 -1.29 -2.20", "W 1.82 -5.18 -0.08", "W -5.50 -0.01 -0.07", "W 2.73 -0.01 -0.08"]}}, "as_the_other_functionals_relaxed_it": {"rev-vdW-DF2": {"lattice_longer_by_percent": 0.3, "bond_from_its_C_to_W_ang": 2.1}, "vdW-DF2": {"lattice_longer_by_percent": 2.7, "bond_from_its_C_to_W_ang": 2.13}}, "orbital_levels_from_the_vacuum_eV": {"about": "An empty level within 1.2 eV of the vacuum is left out.", "r²SCAN+rVV10": {"free_adsorbate": {"highest_filled": -7.72, "lowest_empty": -1.66}}}, "runs_below": "They are those on the slab with its adsorbate, and any that ran out of memory. The references' had like inputs, and are left out with their warnings. The first steps were stopped after six on purpose, which the DFT code can call a failure.", "run_times": ["relaxations with a learned potential, and not DFT (67 atoms): 44 s on one shared H100.", "search for poses with the learned potential PET-MAD-S 1.6.0 and D3 (67 atoms): 406 s on 16 vCPUs (Intel Xeon).", "r²SCAN+rVV10 first steps from several poses in the DFT code, 4 runs (67 atoms): 840 to 1,670 s each on 8 vCPUs (AMD EPYC, Intel Xeon).", "r²SCAN+rVV10 relaxation, 4 runs (67 atoms): 254 to 570 s each on 8 vCPUs (AMD EPYC).", "r²SCAN+rVV10 forces at displaced structures, for vibrations, in the DFT code (67 atoms): 2,731 s on 8 vCPUs (AMD EPYC).", "run in the DFT code that needed more memory: 788 s on 8 vCPUs (Intel Xeon).", "r²SCAN+rVV10 single point (67 atoms): 422 s on 16 vCPUs (Intel Xeon).", "r²SCAN+rVV10 single point, 2 runs (67 atoms): 613 to 752 s each on 8 vCPUs (Intel Xeon).", "rev-vdW-DF2 relaxation, 2 runs (67 atoms): 187 to 842 s each on 8 vCPUs (AMD EPYC, Intel Xeon).", "rev-vdW-DF2 single point, 2 runs (67 atoms): 194 to 518 s each on 8 vCPUs (AMD EPYC, Intel Xeon).", "vdW-DF2 relaxation, 2 runs (67 atoms): 272 to 1,461 s each on 8 vCPUs (AMD EPYC).", "vdW-DF2 single point, 2 runs (67 atoms): 106 to 228 s each on 8 vCPUs (AMD EPYC)."]}